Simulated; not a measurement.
{"formula": "Ba11Sr3", "space_group": "Immm", "property": "Bader charges", "method": {"name": "r²SCAN, with Bader's analysis of the density", "program": "our DFT code", "known_error": "In our tests on over 100 crystals, our DFT code's and VASP's mean charges of an element differed by 0.01 e in the median, and by about 0.3 e at most, in perchlorates, where our DFT code's match a calculation with all the electrons."}, "notes": ["Sites are numbered by element in the order of the structure's list, and are given only where an element's atoms differ by 0.05 e or more.", "A Bader charge is not an oxidation state: in a salt it's usually smaller, and in an alloy it also counts how the atoms share the space.", "Our own script averages the atoms' charges, and gives any maximum of the density on a bond between two like atoms of a non-metal or metalloid to those atoms."], "caution": "Some of these results are doubtful; see the notes after them.", "values": {"mean_charges_e": null}, "structure": {"cell": {"a": 4.491, "b": 19.009, "c": 21.389}, "sites": [["Ba", "2a", 0, 0, 0], ["Ba", "4h", 0, 0.2606, 0.5], ["Ba", "8l", 0, 0.1066, 0.3537], ["Ba", "8l", 0, 0.1901, 0.1714], ["Sr", "2d", 0.5, 0, 0.5], ["Sr", "4j", 0.5, 0, 0.1976]], "relaxed_in": "r²SCAN", "starting_structure": "a calculated one from the Alexandria database"}, "ground_state": {"method": "r²SCAN", "program": "our DFT code", "energy_above_hull_meV_per_atom": 37, "magnetic_order": "ferromagnetic"}, "notes_on_the_results": {"notes": ["A run for this analysis departs from the ground state's: a moment differs by 1.68 μB. So one of the two isn't converged, or they are in different states. For that reason its figures, which follow, don't count as the crystal's values.", "Bader charges, in e, as each element's mean: Ba +0.10 and Sr −0.27.", "The density has maxima away from the nuclei, whose 0.25 electrons per formula unit belong to no atom.", "Where an element's atoms differ, their charges by site are: Ba1 +0.64, Ba2 +0.13, Ba3 +0.04, Ba4 +0.00, Sr1 −0.04 and Sr2 −0.39.", "The atoms' regions have mean volumes, in Å³, of: Ba 63.8 and Sr 68.5.", "The remaining notes are on the crystal's structure and ground state.", "DFT often gives a metal weak moments that the real one lacks, so this one's may not be real."]}, "run_times": {"this_property": ["Our DFT code, r²SCAN single point with Bader charges (14 atoms, 144 k-points, spin-polarised): 17 min on 16 vCPUs (AMD EPYC)."]}}